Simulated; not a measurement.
{"formula": "Y4PtIn12", "space_group": "Im-3m", "property": "relaxed structure and formation energy", "method": {"name": "r²SCAN", "program": "dft", "known_error": "On alloys and other crystals with few anions or none in our tests, it missed measured formation enthalpies by 0.05 eV per atom and volumes by 1.5% on average. Its competing phases and elements may have used any of our builds. Put on one zero, their energies agreed within 0.13 meV per atom in nine of ten, but about one magnetic run in fifty ended in another state."}, "notes": ["A learned potential took the relaxation's first steps, and DFT finished it. No distortion of lower symmetry was looked for, except any that an order of spins or orbitals brings, so the crystal may be unstable against one.", "The values with spin–orbit coupling rest on a further run, with no atom moved. All the others leave it out.", "The hull is built from a list of measured and predicted phases of these elements, in the same method. Most of those were relaxed by a learned potential and then loosely by DFT, which in a few left the potential's cell as it was.", "In our tests the cohesive energies of 22 transition metals missed by 0.4 eV per atom on average, and a compound carries its elements' errors in proportion.", "The states at the Fermi level are averaged over about 0.1 eV.", "A label such as In1 counts that element's sites, in the structure's order.", "The formation energy is relative to hcp Y (ferromagnetic in r²SCAN, unlike the real metal; the moments lower that metal by about 40 meV per Y atom), fcc Pt and tetragonal In.", "Our list of phases has no other structure of this formula, so none was compared."], "values": {"formation_energy_eV_per_atom": -0.541, "energy_above_hull_meV_per_atom": 50, "cohesive_energy_eV_per_atom": 3.54, "band_gap_eV": 0.0, "states_at_fermi_level_per_eV_per_atom": 0.22, "unenhanced_sommerfeld_coefficient_mJ_per_K2_per_mol_of_atoms": 0.52, "density_g_per_cm3": 7.82, "volume_Å3_per_atom": 24.1, "magnetic_order": "none", "formation_energy_with_spin_orbit_eV_per_atom": -0.541, "band_gap_with_spin_orbit_eV": 0.0, "states_at_fermi_level_with_spin_orbit_per_eV_per_atom": 0.22, "dimensions_of_bonding": 3, "is_polar": false, "nearest_neighbours_Å": {"Pt–In": 2.67, "In–In": 3.08, "Y–In": 3.31}, "neighbours": {"Y": "12 In (6 at 3.31 and 6 at 3.32 Å) [cuboctahedron]", "Pt": "6 In at 2.67 Å [octahedron]", "In1": "8 In (4 at 3.08 and 4 at 3.31 Å) and 4 Y at 3.31 Å [cuboctahedron]", "In2": "1 Pt at 2.67 Å, 4 In at 3.08 Å and 4 Y at 3.32 Å"}, "lowest_mixture_of_other_formulas": [{"formula": "YIn3", "space_group": "Pm-3m", "share_of_atoms": 0.745, "formation_energy_eV_per_atom": -0.528, "structure_is_from": "the Materials Project"}, {"formula": "YPtIn2", "space_group": "Cmcm", "share_of_atoms": 0.157, "formation_energy_eV_per_atom": -0.888, "structure_is_by_analogy": true}, {"formula": "YPt2In7", "space_group": "I4/mmm", "share_of_atoms": 0.098, "formation_energy_eV_per_atom": -0.588, "structure_is_by_analogy": true}], "energy_above_that_mixture_meV_per_atom": 50}, "structure": {"cell": {"a": 9.357}, "sites": [["Y", "8c", 0.25, 0.25, 0.25], ["Pt", "2a", 0, 0, 0], ["In", "12d", 0.25, 0, 0.5], ["In", "12e", 0.2856, 0, 0]], "relaxed_in": "r²SCAN", "before_relaxation": {"source": "a guess, made by putting other elements into another crystal's structure, and relaxing or resizing it with learned potentials", "space_group": "Im-3m", "cell": {"a": 9.349}, "sites": [["Y", "8c", 0.25, 0.25, 0.25], ["Pt", "2a", 0, 0, 0], ["In", "12d", 0.25, 0, 0.5], ["In", "12e", 0.2866, 0, 0]]}}, "notes_on_the_results": {"notes": ["The relaxed crystal is itself among the listed phases, one built by analogy with a form of Y₄PtGa₁₂.", "No moments survive from a start with parallel spins."]}, "run_times": {"relaxation_and_ground_state": ["The learned potential PET-MAD, first guess at the structure, which DFT may not use (17 atoms): 5 s on 4 vCPUs (AMD EPYC).", "r²SCAN single point, 4 runs (17 atoms): from 16 s (3×3×3 k-mesh, spin-polarised) to 28 s (5×5×5 k-mesh, spin-polarised, light settings) on 4 vCPUs (Intel Xeon), summing to 85 s.", "r²SCAN relaxation (17 atoms, 5×5×5 k-mesh, 4 steps): 8 s on 16 vCPUs (Intel Xeon).", "r²SCAN single point with band energies (17 atoms, 5×5×5 k-mesh, bands at 29 k-points): 14 s on 16 vCPUs (Intel Xeon).", "r²SCAN single point with density of states (17 atoms, 4×4×4 k-mesh, 8×8×8 k-mesh for the density of states): 15 s on 16 vCPUs (Intel Xeon).", "r²SCAN+SOC single point with density of states (17 atoms, 4×4×4 k-mesh, 8×8×8 k-mesh for the density of states): 43 s on 16 vCPUs (Intel Xeon).", "Together these used 27 vCPU-minutes."]}}